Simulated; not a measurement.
{"material": "amorphous Bi₆₁Al₁₅Ti₁₃Ge₁₁ oxide", "family": "optical oxide films and glasses", "design": {"base": "Bi", "second": "Ge", "second_percent": 11, "third": "Ti", "third_percent": 13, "fourth": "Al", "fourth_percent": 15}, "nominal_atomic_percent": {"Al": 5.73, "Bi": 23.28, "Ge": 4.2, "O": 61.83, "Ti": 4.96}, "method": "One cell of this glass, which learned potentials quenched from the melt and DFT then relaxed. One cell's values scatter about the glass's. Springs kept the hot anions from pairing. So fast a quench leaves more disorder than a real glass has, and the composition may really crystallise or unmix. VASP then calculated the cells in r²SCAN+rVV10 at one k-point, without spin. A cell counts as relaxed if no force is over 0.15 eV/Å. A learned potential proposes how the ions follow a strain or a field, and directions in which it slides are pinned. That can leave one cell's modulus a fifth too high. The moduli are Voigt's averages, an upper bound. Neighbours are counted within 1.32 times the cation's usual distance to its three nearest anions, and their means are over the cations. The mean bond length averages each kind of bond's median. The formation energy is from the elements' crystals and molecules, whose runs had their own cutoff and k-meshes, with no correction. The electrons' responses are plain r²SCAN's. ε∞ and the Born charges are from our DFT code, by perturbation theory on a 3×3×3 mesh, and the ions' part of κ from its r²SCAN+rVV10 forces at one k-point. For the charges and the ions' part, our DFT code first relaxed each cell's atoms and volume again, in r²SCAN+rVV10. ε∞, the other values and any relaxed structure shown are of the cells as VASP had relaxed them. The spectrum is VASP's, of independent electrons on a 2×2×2 mesh, with the empty bands raised by HSE06's shift. Tauc's line is fitted where α is 30,000 to 200,000 per cm, and no gap is given where it ends well below the cells' lowest transitions. The index is at 633 nm, from our DFT code's ε∞, with that spectrum's dispersion.", "check_against_measurements": {"summary": "Against measurements on dense films and bulk glasses of oxides and oxynitrides, this method's mean error, and its root-mean-square error in a change, were: density 1% low and 5% (45 cases); Young's modulus 18% low and 21% (29 cases); index 1% high and 3% (34 cases); dielectric constant κ 3% low and 37% (76 cases); Tauc gap 13% low and 23% (31 cases, and 1 with no value). Over amorphous materials of all sorts, they were 1% high and 2% for 50 bond lengths, and 1% high and 13% for 53 coordination numbers. No formation energy or thermal conductivity was compared. Those cases had ε∞, the Born charges and the forces from VASP, so the index and κ with our DFT code's haven't been compared with measurements.", "properties": {"density": {"bar": "met", "least_change_taken_as_resolved": "12%"}, "Young's modulus": {"bar": "missed, with an error in a change of 21% (23% among films), against a bar of 11% and 64% for predicting no change", "least_change_taken_as_resolved": "26%"}, "refractive index": {"bar": "missed, with an error in a change of 4.1% among films, against a bar of 3.5% and 19% for predicting no change", "least_change_taken_as_resolved": "7%"}, "dielectric constant κ": {"bar": "missed, with an error in a change of 37% (45% among films), against a bar of 15% and 90% for predicting no change", "least_change_taken_as_resolved": "57%"}, "Tauc gap": {"bar": "missed, with an error in a change of 23%, against a bar of 9% and 39% for predicting no change", "least_change_taken_as_resolved": "26%"}, "mean bond length": {"bar": "missed, with an error in a change of 2.7% among films, against a bar of 2% and 22% for predicting no change", "least_change_taken_as_resolved": "4%"}, "mean coordination number": {"bar": "missed, with an error in a change of 13% (15% among films), against a bar of 10% and 69% for predicting no change", "least_change_taken_as_resolved": "17%"}}}, "doubts": ["Our DFT code's relaxation rearranged it, moving an atom by 1.9 Å, so the ions' part of its κ is of a different structure from its other values."], "atoms_in_the_cell": {"Al": 6, "Bi": 24, "Ge": 4, "O": 63, "Ti": 5}, "density_g_per_cm3": 7.063, "youngs_modulus_gpa": 63.825, "mean_coordination": 5.051, "mean_bond_length_angstrom": 2.141, "formation_energy_ev_per_atom": -1.94, "static_dielectric_constant": 23.914, "refractive_index": 2.24, "tauc_gap_ev": 3.421, "bulk_modulus_gpa": 47.114, "shear_modulus_gpa": 25.045, "electronic_dielectric_constant": 4.719, "hse06_gap_between_levels_at_gamma_ev": 3.792, "failures": [], "structure_from_the_learned_potential": {"cubic_cell_side_angstrom": 11.748, "positions_angstrom": {"Al": [[1.81, 8.316, 10.329], [1.029, 2.081, 0.523], [2.948, 11.222, 1.566], [10.333, 4.78, 5.471], [5.627, 2.188, 9.721], [6.475, 11.261, 8.944]], "Bi": [[10.058, 8.017, 6.145], [9.079, 6.613, 2.928], [1.982, 3.835, 2.862], [8.844, 11.294, 6.839], [3.575, 4.142, 10.824], [5.011, 2.506, 6.535], [0.647, 2.152, 5.819], [2.856, 0.318, 10.361], [0.97, 5.595, 7.762], [3.523, 0.041, 4.92], [2.544, 8.511, 7.323], [5.859, 5.334, 3.821], [7.475, 10.61, 3.337], [8.632, 1.664, 10.572], [8.542, 4.304, 8.245], [8.078, 7.739, 9.799], [11.503, 5.77, 0.439], [9.987, 2.839, 1.827], [5.346, 2.152, 2.557], [1.002, 6.916, 4.237], [3.146, 7.621, 1.442], [11.127, 10.652, 9.364], [5.229, 5.66, 7.768], [11.379, 9.256, 0.702]], "Ge": [[0.149, 10.891, 6.177], [6.948, 8.612, 6.744], [6.727, 8.342, 1.147], [6.088, 11.271, 0.258]], "O": [[4.488, 7.176, 3.347], [4.35, 4.195, 2.957], [8.257, 5.611, 10.019], [10.833, 7.645, 3.965], [3.317, 0.519, 2.911], [6.586, 10.098, 7.596], [3.279, 6.297, 7.697], [5.935, 10.284, 10.351], [9.933, 2.929, 9.159], [11.132, 2.695, 11.718], [7.331, 2.696, 6.491], [2.794, 2.03, 5.726], [1.19, 0.02, 5.091], [7.064, 3.199, 3.566], [0.555, 4.746, 9.812], [5.058, 8.527, 0.63], [9.791, 3.153, 5.035], [0.77, 7.475, 6.301], [8.131, 9.169, 5.547], [1.097, 9.965, 10.598], [8.173, 0.095, 8.932], [5.243, 1.489, 4.57], [10.173, 9.352, 10.737], [8.23, 0.643, 4.552], [7.111, 5.33, 1.901], [5.855, 7.63, 9.483], [9.843, 9.669, 7.941], [1.313, 1.946, 10.378], [9.052, 5.863, 4.977], [2.366, 3.296, 0.83], [4.271, 11.267, 0.342], [6.539, 0.976, 11.074], [1.209, 7.594, 8.853], [7.433, 7.126, 0.118], [2.449, 9.571, 1.806], [3.389, 9.393, 9.331], [5.564, 4.464, 11.517], [0.771, 2.89, 7.844], [3.295, 7.504, 10.959], [6.428, 0.211, 1.948], [3.111, 9.063, 4.931], [0.283, 5.008, 4.917], [7.821, 7.349, 7.583], [1.263, 5.689, 1.998], [0.895, 7.681, 0.019], [10.272, 4.872, 2.158], [1.826, 0.434, 0.562], [0.419, 2.379, 2.27], [5.544, 10.219, 4.149], [5.022, 4.569, 5.908], [8.366, 3.498, 0.281], [7.056, 8.23, 2.841], [4.129, 2.118, 10.748], [7.337, 9.983, 0.745], [10.684, 9.976, 5.36], [10.983, 0.527, 6.867], [7.279, 2.863, 9.532], [10.333, 7.432, 1.14], [10.492, 5.129, 7.231], [4.787, 3.714, 8.819], [5.354, 0.816, 8.621], [0.966, 10.228, 7.59], [5.502, 7.883, 6.069]], "Ti": [[8.092, 2.418, 4.886], [4.735, 8.692, 10.358], [0.062, 3.052, 9.515], [7.251, 4.986, 0.153], [4.729, 8.592, 4.482]]}}, "structure_relaxed_by_dft": {"cubic_cell_side_angstrom": 11.644, "positions_angstrom": {"Al": [[1.86, 8.25, 10.193], [1.019, 2.058, 0.559], [2.866, 11.05, 1.598], [10.259, 4.788, 5.322], [5.572, 2.16, 9.685], [6.405, 11.143, 8.914]], "Bi": [[9.958, 7.957, 6.035], [9.009, 6.64, 2.801], [1.991, 3.801, 2.922], [8.739, 11.239, 6.768], [3.499, 4.141, 10.729], [4.942, 2.447, 6.516], [0.662, 2.171, 5.758], [2.892, 0.332, 10.302], [0.954, 5.578, 7.662], [3.539, 11.585, 4.951], [2.507, 8.5, 7.239], [5.801, 5.271, 3.78], [7.468, 10.481, 3.363], [8.587, 1.676, 10.508], [8.466, 4.284, 8.151], [8.09, 7.732, 9.74], [11.451, 5.645, 0.403], [9.874, 2.809, 1.89], [5.248, 2.055, 2.512], [1.07, 6.965, 4.143], [3.054, 7.395, 1.359], [10.993, 10.601, 9.283], [5.178, 5.62, 7.682], [11.34, 9.18, 0.695]], "Ge": [[0.123, 10.834, 6.086], [6.876, 8.522, 6.696], [6.595, 8.224, 1.2], [6.047, 11.139, 0.299]], "O": [[4.283, 6.979, 3.376], [4.294, 4.141, 2.864], [8.281, 5.584, 9.982], [10.775, 7.667, 3.817], [3.292, 0.428, 2.943], [6.5, 10.013, 7.535], [3.232, 6.295, 7.558], [5.887, 10.135, 10.305], [9.853, 2.903, 9.066], [11.028, 2.667, 11.622], [7.371, 2.67, 6.427], [2.815, 1.99, 5.806], [1.189, 0.041, 5.0], [6.976, 3.133, 3.489], [0.554, 4.734, 9.734], [4.956, 8.419, 0.604], [9.739, 3.169, 4.823], [0.779, 7.494, 6.214], [8.022, 9.108, 5.468], [1.02, 9.845, 10.515], [8.094, 0.094, 8.877], [5.204, 1.44, 4.558], [10.025, 9.312, 10.663], [8.205, 0.621, 4.493], [7.128, 5.326, 1.897], [5.826, 7.558, 9.321], [9.742, 9.577, 7.845], [1.377, 1.98, 10.312], [8.979, 5.889, 4.851], [2.328, 3.29, 0.869], [4.234, 11.159, 0.428], [6.492, 0.935, 10.98], [1.138, 7.547, 8.754], [7.366, 7.083, 0.13], [2.351, 9.387, 1.766], [3.29, 9.281, 9.371], [5.508, 4.553, 11.397], [0.769, 2.918, 7.782], [3.312, 7.247, 10.742], [6.474, 0.228, 1.956], [3.133, 9.004, 4.839], [0.325, 5.034, 4.829], [7.813, 7.272, 7.495], [1.292, 5.657, 2.029], [1.002, 7.575, 0.034], [10.184, 4.862, 2.167], [1.772, 0.4, 0.601], [0.389, 2.347, 2.301], [5.506, 10.171, 4.17], [4.938, 4.502, 5.839], [8.284, 3.462, 0.291], [6.698, 8.104, 2.925], [4.135, 2.113, 10.777], [7.27, 9.835, 0.824], [10.522, 9.966, 5.261], [10.874, 0.595, 6.786], [7.192, 2.866, 9.454], [10.242, 7.314, 0.957], [10.373, 5.122, 7.091], [4.68, 3.659, 8.753], [5.231, 0.774, 8.61], [0.942, 10.192, 7.518], [5.452, 7.759, 5.98]], "Ti": [[8.041, 2.401, 4.794], [4.699, 8.515, 10.281], [0.08, 3.028, 9.457], [7.211, 4.972, 0.13], [4.741, 8.465, 4.362]]}}, "run_times": ["r²SCAN response to a field in our DFT code, 8 runs (100 to 102 atoms): 31 to 51 s each on one H100.", "r²SCAN+rVV10 relaxation in our DFT code, 4 runs (100 to 102 atoms): 81 to 278 s each on 8 vCPUs (AMD EPYC, Intel Xeon).", "r²SCAN+rVV10 force constants in our DFT code, along moves proposed by the learned potential PET-MAD-S 1.6, 4 runs (100 to 102 atoms): 170 to 743 s each on 8 vCPUs (AMD EPYC, Intel Xeon)."]}